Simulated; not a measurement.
{"formula": "Na3LiCe3S8", "space_group": "R-3m", "property": "relaxed structure and formation energy", "method": {"name": "r²SCAN", "program": "dft", "known_error": "On compounds other than oxides and halides in our tests, it missed measured formation enthalpies by 0.06 eV per atom and volumes by 1.6% on average. Its competing phases and elements may have used any of our builds. Put on one zero, their energies agreed within 0.13 meV per atom in nine of ten, but about one magnetic run in fifty ended in another state."}, "notes": ["A learned potential took the relaxation's first steps, and DFT finished it. No distortion of lower symmetry was looked for, except any that an order of spins or orbitals brings, so the crystal may be unstable against one.", "The hull is built from a list of measured and predicted phases of these elements, in the same method. Most of those were relaxed by a learned potential and then loosely by DFT, which in a few left the potential's cell as it was.", "A label such as S1 counts that element's sites, in the structure's order.", "The formation energy is relative to bcc Na, bcc Li, fcc Ce and orthorhombic S₈.", "Our list of phases has no other structure of this formula, so none was compared.", "r²SCAN leaves the 4f electron of trivalent Ce at the Fermi level, which can make an insulator a metal. A partly filled 4f shell has several states in r²SCAN, and a calculation can end in one that is up to 0.1 eV per atom above the lowest."], "caution": "Some of these results are doubtful; see the notes after them.", "structure": {"cell": {"a": 8.038, "c": 19.569}, "sites": [["Na", "9d", 0.5, 0, 0.5], ["Li", "3a", 0, 0, 0], ["Ce", "9e", 0.5, 0, 0], ["S", "6c", 0, 0, 0.2541], ["S", "18h", 0.1634, 0.8366, 0.5941]], "relaxed_in": "r²SCAN", "before_relaxation": {"source": "a calculated one from the Alexandria database", "space_group": "R-3m", "cell": {"a": 8.06, "c": 19.696}, "sites": [["Na", "9d", 0.5, 0, 0.5], ["Li", "3a", 0, 0, 0], ["Ce", "9e", 0.5, 0, 0], ["S", "6c", 0, 0, 0.2548], ["S", "18h", 0.1635, 0.8365, 0.5948]]}}, "values": {"formation_energy_eV_per_atom": -1.768, "energy_above_hull_meV_per_atom": 80, "cohesive_energy_eV_per_atom": 4.46, "band_gap_eV": 0.92, "gap_is_direct": false, "least_direct_gap_eV": 0.95, "density_g_per_cm3": 3.42, "volume_Å3_per_atom": 24.33, "magnetic_order": "none", "dimensions_of_bonding": 3, "is_polar": false, "nearest_neighbours_Å": {"Ce–S": 2.7, "Li–S": 2.76, "Na–S": 2.88}, "neighbours": {"Na": "6 S (2 at 2.88 and 4 at 2.98 Å) [NaS₆ octahedron, angles 87 to 93°]", "Li": "6 S at 2.76 Å [LiS₆ octahedron, angles 84 to 96°]", "Ce": "6 S (4 at 2.70 and 2 at 2.79 Å) [CeS₆ octahedron, angles 86 to 94°]", "S1": "3 Ce at 2.79 Å and 3 Na at 2.88 Å", "S2": "2 Ce at 2.70 Å, 1 Li at 2.76 Å and 2 Na at 2.98 Å"}, "lowest_mixture_of_other_formulas": [{"formula": "Na2CeS3", "space_group": "C2/m", "share_of_atoms": 0.6, "formation_energy_eV_per_atom": -1.796, "structure_is_by_analogy": true}, {"formula": "Ce3S5", "space_group": "Pnma", "share_of_atoms": 0.2, "formation_energy_eV_per_atom": -2.314, "structure_is_by_analogy": true}, {"formula": "CeS3", "space_group": "P2_1/m", "share_of_atoms": 0.1, "formation_energy_eV_per_atom": -1.567, "structure_is_by_analogy": true}, {"formula": "Li2S", "space_group": "Fm-3m", "share_of_atoms": 0.1, "formation_energy_eV_per_atom": -1.511, "structure_is_from": "the Materials Project"}], "energy_above_that_mixture_meV_per_atom": 80}, "notes_on_the_results": {"notes": ["Through its 6 S, Na shares edges with 4 Na, 2 Li and 4 Ce, and corners with 6 Ce. Through its 6 S, Li shares edges with 6 Na and 6 Ce. Through its 6 S, Ce shares edges with 4 Na, 2 Li and 4 Ce, and corners with 6 Na.", "No moments survive from a start with parallel spins.", "The band gap is indirect, from the zone-boundary point k = (0, 0.5, 1) to Γ. The least direct gap lies at the zone-boundary point k = (0, 0.5, 1). Here k is in the reciprocal axes of the conventional cell.", "At its size, the gap in r²SCAN is typically 20 to 40% too narrow, by our tests, and can be under half the real one.", "Its Ce comes out tetravalent, with no moment, which is doubtful in a compound without N, O, F or Cl: in our tests Ce was trivalent in all 30 such compounds that had a gap and a measured structure, though most of their formulas ask for that. So the real crystal, if it exists, may have moments on Ce, and then a narrower gap or none, whatever the method's usual error."]}, "run_times": {"relaxation_and_ground_state": ["The learned potential PET-MAD, first guess at the structure, which DFT may not use (15 atoms): 9 s on 4 vCPUs (AMD EPYC).", "r²SCAN single point, 3 runs (15 atoms): from 25 s (3×3×3 k-mesh, spin-polarised) to 35 s (5×5×5 k-mesh) on 4 vCPUs (Intel Xeon), summing to 90 s.", "r²SCAN relaxation (15 atoms, 4×4×4 k-mesh, 5 steps): 5 s on 16 vCPUs (AMD EPYC).", "r²SCAN single point with band energies (15 atoms, 4×4×4 k-mesh, bands at 61 k-points): 6 s on 16 vCPUs (AMD EPYC).", "r²SCAN single point with band energies, 2 runs (15 atoms, 4×4×4 k-mesh): 34 s (bands at 20 k-points) and 46 s (bands at 30 k-points) on 4 vCPUs (Intel Xeon).", "Together these used 15 vCPU-minutes."]}}